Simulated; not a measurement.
{"formula": "In2AlN3", "space_group": "Cmc2_1", "property": "point defect", "of": {"defect": "In vacancy"}, "method": {"name": "r²SCAN supercell at one k-point, searched from several starting structures in PBEsol, corrected for its size, and set against HSE06's band edges", "program": "VASP 6.6.1, with our DFT code for the band edges and the permittivity, and pydefect 0.10.1 for the correction", "known_error": "This sort of defect wasn't checked systematically, but donors' levels deeper than 0.1 eV were 0.4 eV from measured ones on average, and anion vacancies' 0.6 eV; formation energies were 0.5 eV off for Schottky and Frenkel pairs, nearly all in halides, and a like calculation of neutral oxygen vacancies was 0.8 eV off."}, "notes": ["Charges from +3 to −3 were calculated, in a supercell of 72 atoms whose images lie 10.2 Å apart. There, at one mean-value k-point, away from Γ, VASP relaxed 54 defect structures with PBEsol, and then, with r²SCAN, the best at each charge that the defect held. A relaxation stops, often at its first step in the second functional, once it is predicted to gain under 4 meV more in the first or 8 meV in the second, and that gain is counted. One that runs out of steps may have up to 50 meV left. The size correction (after Kumagai and Oba) uses a static permittivity of 10.5 to 12.1 by axis.", "The remaining notes are on the crystal's structure and ground state.", "The gap in r²SCAN is typically 20 to 30% too narrow, by our tests."], "caution": "Some of these results are doubtful; see the notes after them.", "values": {"host_band_gap_eV": 2.06, "stable_charges": [3, 0, -1, -2], "further_charges_may_be_stable": true, "transition_levels": [{"charges": "+3/0", "above_valence_band_eV": 0.89, "below_conduction_band_eV": 1.17}, {"charges": "0/-1", "above_valence_band_eV": 1.53, "below_conduction_band_eV": 0.53}, {"charges": "-1/-2", "above_valence_band_eV": 1.81, "below_conduction_band_eV": 0.25}], "formation_energy_with_fermi_level_at_valence_band_top_eV": {"+3": 3.48, "+2": 4.4, "+1": 5.29, "0": 6.16, "-1": 7.69, "-2": 9.51, "-3": 11.68}, "formation_energy_with_fermi_level_in_mid_gap_eV": 6.16, "growth_for_these_energies": {"chemical_potentials_from_elements_at_0_K_eV": {"In": 0.0}, "in_equilibrium_with": ["the phases into which the crystal would decompose, in its place", "elemental In", "solid InN from the Materials Project"]}, "unpaired_electrons": {"+3": 0, "0": 3, "-1": 2, "-2": 1}, "capture_of_a_carrier": {"charge_before": 3, "captures": "electron", "zero_phonon_line_eV": 1.14, "relaxation_energy_eV": 0.83, "mean_phonon_energy_meV": 50, "huang_rhys_factor": null, "classical_barrier_to_nonradiative_capture_eV": 0.03, "emission_peak_if_radiative_eV": null, "emission_width_at_300_K_eV": null}}, "structure": {"cell": {"a": 10.206, "b": 5.874, "c": 5.442}, "sites": [["In", "8b", 0.1619, 0.1736, 0], ["Al", "4a", 0, 0.341, 0.4976], ["N", "4a", 0, 0.3681, 0.1487], ["N", "8b", 0.1512, 0.1817, 0.601]], "relaxed_in": "r²SCAN", "starting_structure": "a calculated one from the Alexandria database"}, "ground_state": {"method": "r²SCAN", "program": "our DFT code", "energy_above_hull_meV_per_atom": 12, "magnetic_order": "none"}, "notes_on_the_results": {"notes": ["Aligned by the mean electrostatic potential, HSE06's valence-band top lies 0.55 eV below r²SCAN's, and its conduction-band bottom 0.13 eV above r²SCAN's, whose gap is 1.38 eV with the supercell's settings. Unless it is said below, a deep level stays put while those edges move, so its depth changes by that edge's shift.", "The level (+3/0) takes more than one electron at once, but there the charge +2 lies 0.03 eV higher and +1 lies 0.02 eV higher, so near that a negative U isn't shown.", "At a charge of −2, with one unpaired electron and 70% of the atoms' spin on two N, its 4 nearest N (at first 2.17 Å away) move by 0.1 to 0.4 Å outwards. At a charge of −1, with two unpaired electrons and 60% of the atoms' spin on two N, its 4 nearest N (at first 2.17 Å away) move about 0.2 Å outwards. At a charge of 0, with three unpaired electrons and 79% of the atoms' spin on four N, its 4 nearest N (at first 2.17 Å away) move about 0.2 Å outwards. At a charge of +3, one N atom nearby moves 2.9 Å, into the empty site, and then has 2 N at 1.31 to 1.38 Å, while one other N atom moves 1.9 Å towards the site, and 4 atoms have between them formed 3 N–N bonds of 1.31 to 1.41 Å.", "At a charge of +1 it or the atoms near it can rearrange, but the best such structure that was found misses being stable by 0.02 eV where it comes nearest: one N atom nearby moves 2.4 Å, into the empty site, and then has 2 N at 1.37 Å.", "By these energies the crystal can't form from N₂ at 1000 K and 1 bar (−1.03 eV for N), so, of the growths that its competing phases allow, the one that needs the least of that gas is taken, whether or not it is the best. These energies put the crystal 12 meV per atom above its competing phases of other formulas, which is within the functional's error, so it is taken as level with them, which narrows the chemical potentials' range or fixes them.", "At a charge of +3 the defect can capture an electron from the conduction-band bottom, which frees 1.14 eV. The atoms then move, by 7.2 amu^½ Å in mass-weighted distance, and give 0.83 eV to phonons, so the emission peaks at 0.31 eV. Of that relaxation, 0.15 eV is the correction for the cell's size, mostly for the ions' polarisation beyond it. The motion and its forces are only those within the cell. By the forces that set off that motion, the phonons' mean energy is 50 meV, and so the Huang–Rhys factor is 17. That makes the band 0.48 eV wide at half its height in the cold, and 0.56 eV at 300 K. The two states' parabolas cross 0.03 eV up, which is the classical barrier to capture without light. Any error in HSE06's gap passes into these energies. This capture is at the level (+3/+2), 0.92 eV above the valence-band top and 1.14 eV below the conduction-band bottom. That isn't among the levels above, since the state at a charge of +2 misses being stable by 0.03 eV where it comes nearest. In that state, with one unpaired electron and 70% of the atoms' spin on one N, one N atom nearby moves 2.7 Å, into the empty site, and then has 2 N at 1.31 to 1.38 Å. Stiff modes rule the phonons' mean energy, and far softer ones the atoms' motion, so that Huang–Rhys factor can't be trusted. By these energies so much of what the capture frees goes to phonons that it would hardly give light, so its peak and width are only for information. In our tests in GaN, this method's emission peaks were 0.15 to 0.9 eV too low.", "At a charge of −1 or above, the vacancy's holes can bond the anions around it in many ways. So further starting structures brought those anions together, or moved one towards the empty site. The most promising new structures, if any, were also relaxed in r²SCAN, and count where it finds them clearly lower. A still lower one isn't ruled out. That near the conduction-band bottom, and at so high a charge, (−1/−2) may not lie in the gap at all, given the error of the correction for the cell's size.", "With the Fermi level at the valence-band top, Al on In's site and a distant vacancy of Al together cost 1.2 eV less, so there this vacancy may turn into such a pair. The closed shell at a charge of −3 didn't come out stable, but may be, since in r²SCAN the size correction and the valence-band top's move to HSE06's come to over two thirds of its level's height.", "The size correction reaches 2.4 eV, so the energy at a charge of −3 is less sure. Each charge's spin was chosen at a k-point that splits degenerate levels, and in PBEsol unless another came close there, so a higher one may be the true one. Only the nearest neighbours are listed, so longer bonds may be left out."]}, "run_times": {"this_property": ["Our DFT code, r²SCAN single point (12 atoms, 72 k-points): 8 s on 4 vCPUs (Intel Xeon Platinum 8259CL).", "Our DFT code, HSE06 single point with band energies (12 atoms, 90 k-points, bands at 1 k-point): 50 s on 16 vCPUs (AMD EPYC).", "Our DFT code, r²SCAN single point with band energies (12 atoms, 150 k-points, bands at 4 k-points): 12 s on 4 vCPUs (AMD EPYC).", "Our DFT code, r²SCAN DFPT Γ-point phonons, permittivity and Born charges with their ground state (12 atoms, 144 k-points, 576-point k-mesh for the density and further k-points of its own for the field's response): 8.1 min on 4 vCPUs (Intel Xeon 6975P-C).", "pydefect, finite-size charge corrections, 70 runs: 2 to 4 s each on 4 vCPUs, summing to 2.7 min.", "Its runs, timed or not, include those on the perfect crystal, and any on an element, but not those behind its hull of competing phases."]}}